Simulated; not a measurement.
{"formula": "LuZn2", "space_group": "Imma", "property": "surface energy and work function", "of": {"face": "(0 0 1)", "termination": "2 Zn, with Lu at 1.04 Å beneath it as cut"}, "method": {"name": "r²SCAN on a slab", "program": "dft", "known_error": "In our r²SCAN tests, work functions were 0.2 eV too low on average and up to 0.7 (37 faces of 16 crystals), and five elements' mean surface energies within 21% of measurement; compounds' are untested."}, "notes": ["The surface stress is rough: in our test on one face of a metal, it went from 0.8 to 1.9 N/m with the mesh and the thickness.", "The cut breaks 26.9 Lu–Zn (3.03 to 3.06 Å) and 13.5 Zn–Zn (2.51 Å) bonds per nm², for the two new faces together.", "The slab is bare and stoichiometric. A learned potential (PET-OMat) chose its cut and starting positions, from which r²SCAN relaxed it. A reconstruction may have been missed, and no other thickness was tried."], "structure": {"cell": {"a": 4.355, "b": 6.825, "c": 7.47}, "sites": [["Lu", "4e", 0, 0.25, 0.027], ["Zn", "8h", 0, 0.0391, 0.6659]], "relaxed_in": "r²SCAN", "starting_structure": "a calculated one from the Materials Project", "slab": {"atoms": 24, "thickness_A": 14.9, "surface_cell": {"a": 4.35, "b": 6.83, "gamma": 90.0}}}, "values": {"surface_energy_J_per_m2": 1.62, "work_function_eV": 4.25, "tensile_surface_stress_averaged_over_directions_N_per_m": 0.5, "outer_atoms_move_out_from_slab_middle_A": {"Zn": -0.08}}, "ground_state": {"method": "r²SCAN", "program": "dft", "energy_above_hull_meV_per_atom": 0, "magnetic_order": "none"}, "run_times": {"this_property": ["The learned potential PET-OMat, first guess at the structure, which DFT may not use (6 atoms): 10 s on 4 vCPUs (AMD EPYC).", "The learned potential PET-OMat, screening and relaxations of candidate slabs, 3 runs (at most 112 atoms): from 50 s (1 face) to 2.2 min (12 faces) on 16 vCPUs, summing to 4.1 min.", "r²SCAN relaxation in a fixed cell, 4 runs (cell with vacuum, 4 steps): from 22 s (18 atoms, 81 k-points) to 57 s (24 atoms, 49 k-points) on 16 vCPUs (AMD EPYC), summing to 2.2 min.", "r²SCAN single point, 7 runs: from 11 s (6 atoms, 13×13×13 k-mesh) to 54 s (24 atoms, 100 k-points, cell with vacuum) on 16 vCPUs (AMD EPYC), summing to 3.4 min.", "Together these used 2.6 vCPU-hours.", "These runs were for 4 cuts of its faces together."]}}